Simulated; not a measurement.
{"series": "Binding of C₃H₃N₂⁻, to give Au(I) with n × imidazole, at a net charge of +1 − n", "what_changes": "the number of ligands, n", "about": "These values are gathered from the members' own records, and the series may have further members that aren't given here. A pair of members is compared in the methods that have both. The methods disagree on it if two put it in opposite orders, each by more than any stated margin, and it's otherwise too close to tell if one is within that margin. Signs are counted likewise. A percentage is null where the mean size is within the margin. Agreement between methods doesn't show that they're right.", "quantities": [{"quantity": "log₁₀ K of binding, with 12 outer waters", "methods_and_checks": ["Single points in def2-TZVPD and SMD water, with any CCSD(T) in a local approximation (DLPNO) and near its basis limit, on B3LYP-D4's structures and vibrations of the lowest forms that a learned potential proposed, at 25 °C. Any CCSD(T) has ωB97M-V's outer waters. All methods share their arrangements, which scatter by about 6 kJ/mol a solute, so small differences between members may be chance. Against 553 binding constants that were measured, or follow from measured constants, ωB97M-V's values with 12 outer waters were 2.5 powers of ten off on average (50% of their mean size), with a mean error of +1.8. The other methods' average misses were: PBE0-D3(BJ) 3.3, r²SCAN-D4 2.9, CCSD(T) 2.5 (on 131). Between like-charged cases that differ only in the ion or the ligand, the 2741 changes were off by 67% of their measured mean size, and 92% of the 1754 of a power of ten or more had the right sign. Within one oxidation state, the 2708 changes were off by 67% of their measured mean size, and 92% of the 1736 of a power of ten or more had the right sign. The check of ωB97M-V, whose marks were 2 powers of ten, 50% and 85%, was missed."], "members": [{"member": "n = 1", "note": "[Au(H₂O)₂]⁺ + C₃H₃N₂⁻ ⇌ [Au(C₃H₄N₂)(OH)] + H₂O.", "ωB97M-V": 20.2, "PBE0-D3(BJ)": 19.3, "r²SCAN-D4": 20.2, "CCSD(T)": 22.8}, {"member": "n = 2", "note": "[Au(C₃H₄N₂)(OH)] + C₃H₃N₂⁻ ⇌ [Au(C₃H₃N₂)₂]⁻ + H₂O.", "ωB97M-V": 9.6, "PBE0-D3(BJ)": 10.6, "r²SCAN-D4": 9.7, "CCSD(T)": 10.6}], "agreement": {"margin": 0.5, "all methods": {"on_each_member's_sign": {"agree": 2, "disagree": 0}, "on_each_pair's_order": {"agree": 1, "disagree": 0}}, "PBE0-D3(BJ) against ωB97M-V": {"on_each_member's_sign": {"agree": 2, "disagree": 0}, "on_each_pair's_order": {"agree": 1, "disagree": 0}, "mean_difference": 0.05, "mean_absolute_difference_as_percent_of_the_mean_size": 6.4, "mean_absolute_difference_in_changes_between_members_as_percent_of_their_mean_size": 17.9}, "r²SCAN-D4 against ωB97M-V": {"on_each_member's_sign": {"agree": 2, "disagree": 0}, "on_each_pair's_order": {"agree": 1, "disagree": 0}, "mean_difference": 0.05, "mean_absolute_difference_as_percent_of_the_mean_size": 0.3, "mean_absolute_difference_in_changes_between_members_as_percent_of_their_mean_size": 0.9}, "CCSD(T) against ωB97M-V": {"on_each_member's_sign": {"agree": 2, "disagree": 0}, "on_each_pair's_order": {"agree": 1, "disagree": 0}, "mean_difference": 1.8, "mean_absolute_difference_as_percent_of_the_mean_size": 12.1, "mean_absolute_difference_in_changes_between_members_as_percent_of_their_mean_size": 15.1}}}, {"quantity": "log₁₀ K of binding, with no outer waters", "methods_and_checks": ["Single points in def2-TZVPD and SMD water, with any CCSD(T) in a local approximation (DLPNO) and near its basis limit, on B3LYP-D4's structures and vibrations of the lowest forms that a learned potential proposed, at 25 °C. Each species' form was chosen by ωB97M-V, allowing for outer waters, and so needn't be its lowest without them, or in another method. Against 553 binding constants that were measured, or follow from measured constants, ωB97M-V's values with no outer waters were 9.3 powers of ten off on average (185% of their mean size), with a mean error of +9.3. The other methods' average misses were: PBE0-D3(BJ) 10.0, r²SCAN-D4 10.1, LC-ωPBE-D3(BJ) 10.4, CCSD(T) 9.1 (on 188). Between like-charged cases that differ only in the ion or the ligand, the 2741 changes were off by 121% of their measured mean size, and 93% of the 1754 of a power of ten or more had the right sign. Within one oxidation state, the 2708 changes were off by 120% of their measured mean size, and 93% of the 1736 of a power of ten or more had the right sign. The check of ωB97M-V, whose marks were 2 powers of ten, 50% and 85%, was missed."], "members": [{"member": "n = 1", "note": "[Au(H₂O)₂]⁺ + C₃H₃N₂⁻ ⇌ [Au(C₃H₄N₂)(OH)] + H₂O.", "ωB97M-V": 27.0, "PBE0-D3(BJ)": 30.1, "r²SCAN-D4": 30.9, "LC-ωPBE-D3(BJ)": 29.8, "CCSD(T)": 29.6}, {"member": "n = 2", "note": "[Au(C₃H₄N₂)(OH)] + C₃H₃N₂⁻ ⇌ [Au(C₃H₃N₂)₂]⁻ + H₂O.", "ωB97M-V": 10.4, "PBE0-D3(BJ)": 11.0, "r²SCAN-D4": 10.3, "LC-ωPBE-D3(BJ)": 10.6, "CCSD(T)": 11.5}], "agreement": {"margin": 0.5, "all methods": {"on_each_member's_sign": {"agree": 2, "disagree": 0}, "on_each_pair's_order": {"agree": 1, "disagree": 0}}, "PBE0-D3(BJ) against ωB97M-V": {"on_each_member's_sign": {"agree": 2, "disagree": 0}, "on_each_pair's_order": {"agree": 1, "disagree": 0}, "mean_difference": 1.85, "mean_absolute_difference_as_percent_of_the_mean_size": 9.9, "mean_absolute_difference_in_changes_between_members_as_percent_of_their_mean_size": 15.1}, "r²SCAN-D4 against ωB97M-V": {"on_each_member's_sign": {"agree": 2, "disagree": 0}, "on_each_pair's_order": {"agree": 1, "disagree": 0}, "mean_difference": 1.9, "mean_absolute_difference_as_percent_of_the_mean_size": 10.7, "mean_absolute_difference_in_changes_between_members_as_percent_of_their_mean_size": 24.1}, "LC-ωPBE-D3(BJ) against ωB97M-V": {"on_each_member's_sign": {"agree": 2, "disagree": 0}, "on_each_pair's_order": {"agree": 1, "disagree": 0}, "mean_difference": 1.5, "mean_absolute_difference_as_percent_of_the_mean_size": 8.0, "mean_absolute_difference_in_changes_between_members_as_percent_of_their_mean_size": 15.7}, "CCSD(T) against ωB97M-V": {"on_each_member's_sign": {"agree": 2, "disagree": 0}, "on_each_pair's_order": {"agree": 1, "disagree": 0}, "mean_difference": 1.85, "mean_absolute_difference_as_percent_of_the_mean_size": 9.9, "mean_absolute_difference_in_changes_between_members_as_percent_of_their_mean_size": 9.0}}}, {"quantity": "the product's shortest bond from the centre to that ligand, in Å", "methods_and_checks": ["B3LYP-D4 in C-PCM water, with no outer waters. Each species' form was chosen by ωB97M-V, allowing for outer waters, and so needn't be its lowest without them, or in another method."], "members": [{"member": "n = 1", "note": "In [Au(C₃H₄N₂)(OH)].", "B3LYP-D4": 2.03}, {"member": "n = 2", "note": "In [Au(C₃H₃N₂)₂]⁻.", "B3LYP-D4": 2.026}]}]}